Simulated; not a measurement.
{"formula": "Ba2MnSe4", "space_group": "Pnma", "property": "band gap", "method": {"name": "HSE06, without phonons or spin–orbit coupling", "program": "dft", "known_error": "In our tests HSE06 and r²SCAN disagreed on which magnets are half-metals, as on Co₂MnSi and Co₂FeSi, and we have no test of one spin's gap against measurement."}, "notes": ["HSE06 exaggerates a metal's splitting of the spins, and can make a half-metal of one that really has no such gap, or no moments.", "The calculation keeps the crystal's symmetry, so it could miss a gap that needs orbitals or charges to order, or atoms to pair.", "The remaining notes are on the crystal's structure and ground state.", "Without a U, r²SCAN+rVV10 can turn an insulating sulfide or selenide with moments into a metal, as r²SCAN did GaV₄S₈ in our tests, though most such metals had no gap in HSE06 either.", "r²SCAN+rVV10 can give a metal moments that are too large, or that the real one lacks, and can choose the wrong order."], "structure": {"cell": {"a": 9.572, "b": 6.812, "c": 12.369}, "sites": [["Ba", "4c", 0.0346, 0.25, 0.1574], ["Ba", "4c", 0.3604, 0.25, 0.8888], ["Mn", "4c", 0.2662, 0.25, 0.5662], ["Se", "4c", 0.0057, 0.25, 0.8871], ["Se", "4c", 0.2017, 0.25, 0.3867], ["Se", "8d", 0.155, 0.5186, 0.6388]], "relaxed_in": "r²SCAN+rVV10", "starting_structure": "a calculated one from the Alexandria database"}, "values": {"band_gap_eV": 0.0, "gap_of_one_spin_eV": 2.99}, "ground_state": {"method": "r²SCAN+rVV10", "program": "dft", "energy_above_hull_meV_per_atom": 84, "band_gap_eV": 0.0, "magnetic_order": "ferromagnetic"}, "notes_on_the_results": {"notes": ["It is a half-metal in HSE06: the minority spin has a gap of 2.99 eV, with the Fermi level about 0.5 eV above the gap's lower edge.", "In r²SCAN+rVV10 it is a half-metal too."]}, "run_times": {"this_property": ["HSE06 single point with band energies, 2 runs (28 atoms, 12 k-points, bands at 13 k-points, spin-polarised): 4.2 to 5.1 min each on 32 vCPUs (Intel Xeon).", "PBEsol+U single point, 2 runs (28 atoms, 4 k-points, spin-polarised): 15 to 19 s each on 4 vCPUs (Intel Xeon).", "PBEsol+U search for the lowest filling of the orbitals (28 atoms, 4 k-points, spin-polarised, light settings): 50 s on 4 vCPUs (Intel Xeon).", "Together these used 5.0 vCPU-hours."]}}